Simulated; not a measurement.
{"formula": "Ir2S3", "space_group": "Pbcn", "property": "relaxed structure and ground state", "method": {"name": "PBE+D3", "program": "dft", "in_general": "The crystal is relaxed with density functional theory in a plane-wave PAW code, using PBE+D3, with spin. That is PBE, a GGA functional, with the D3(BJ) correction for dispersion forces. DFT starts from a learned potential's guess (PET-MAD or PET-OMat) where that lies near the starting structure, and from the starting structure too where the guess goes far. A few collinear magnetic orders are tried wherever a moment survives, and the relaxation keeps the starting symmetry unless such an order lowers it. All this is at 0 K, for perfectly ordered crystals, without zero-point energy, spin–orbit coupling or a Hubbard U."}, "values": {"volume_Å3_per_atom": 15.57, "density_g_per_cm3": 10.25, "formation_energy_eV_per_atom": -0.455, "band_gap_eV": 0.81, "least_direct_gap_eV": 0.88, "magnetic_order": "none"}, "structure": {"cell": {"a": 8.448, "b": 6.009, "c": 6.134}, "sites": [["Ir", "8d", 0.1088, 0.2491, 0.0296], ["S", "4c", 0, 0.5443, 0.25], ["S", "8d", 0.1505, 0.1092, 0.3907]], "relaxed_in": "PBE+D3", "starting_structure": "a calculated one from the Materials Project", "before_relaxation": {"space_group": "Pbcn", "cell": {"a": 8.514, "b": 6.04, "c": 6.175}, "sites": [["Ir", "8d", 0.108, 0.2492, 0.0296], ["S", "4c", 0, 0.5447, 0.25], ["S", "8d", 0.1501, 0.1094, 0.3911]]}}, "notes_on_the_results": {"notes": ["Relaxed Ir₂S₃: space group Pbcn, 20 atoms in the primitive cell, 15.57 Å³ per atom, 10.25 g/cm³", "Neighbours: Ir has 6 S at 2.31 to 2.41 Å [IrS₆ octahedron, angles 78 to 109°]. S1 has 4 Ir (2 at 2.31 and 2 at 2.41 Å). S2 has 4 Ir (1 at 2.34, 1 at 2.36 and 2 at 2.40 Å). The shortest Ir–Ir distance is 3.27 Å.", "Formation energy: −0.455 eV per atom, from fcc Ir (space group Fm-3m) and orthorhombic S₈ (space group Fddd).", "Magnetism: no moments survive from a start with parallel spins.", "Band gap (PBE+D3): 0.81 eV, indirect, from Γ to a point near k = (0, 0.29, 0). At their nearest, the two edges' k-points lie 0.30 Å⁻¹ apart. The least direct gap is 0.88 eV, at Γ. Here k is in the reciprocal axes of the conventional cell."]}, "run_times": {"this_calculation": ["PBE+D3 single point, 3 runs (20 atoms): from 16 s (36 k-points, spin-polarised) to 21 s (108 k-points) on 4 vCPUs (AMD EPYC), summing to 55 s.", "PBE+D3 relaxation (20 atoms, 72 k-points, 6 steps): 6 s on 16 vCPUs (AMD EPYC).", "PBE+D3 single point with band energies (20 atoms, 72 k-points, bands at 103 k-points): 15 s on 16 vCPUs (AMD EPYC).", "PBE+D3 single point with band energies (20 atoms, 72 k-points, bands at 26 k-points): 18 s on 4 vCPUs (AMD EPYC).", "s-dftd3, D3 dispersion energies at several volumes (20 atoms): 1 s on 4 vCPUs (Intel Xeon).", "Together these used 11 vCPU-minutes."]}}